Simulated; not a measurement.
{"formula": "Ca3PdZn", "space_group": "P2_1/m", "property": "optical response and colour of a metal", "method": {"name": "r²SCAN", "program": "dft", "known_error": "In our tests on 21 metals, its reflectance near 633 nm missed the measured one by 4 percentage points in the median, but by 19 to 28 in copper, TiN and AuAl₂, and in an earlier test by 38 in VN."}, "notes": ["The spectrum is that of independent particles, without local fields or spin–orbit coupling. The free electrons' damping isn't calculated, but taken as 0.1 eV. The transitions between bands are smeared by 0.1 eV, and their lifetimes, which would smooth peaks and dips, are left out.", "A reflectance is a flat surface's at normal incidence, and the colour is that of its mirror reflection in daylight. They and ε are means over polarisations. The film is free-standing and has that mean ε, and the sunlight is AM1.5G. The sphere is far smaller than the wavelength, and a value for a range is a mean over photon energy.", "The lowest plasmon is taken as the first energy at which ε₁ rises through zero with an ε₂ under 2, or under 5 if that zero is sharp. The strongest peak of energy loss can lie far higher. Over 8 eV ε₁ often grazes zero, so the plasmon can be many eV wide, and another zero could have counted. Its energy hasn't been tested against measurement."], "structure": {"cell": {"a": 8.139, "b": 4.167, "c": 8.609, "beta": 110.47}, "sites": [["Ca", "2e", 0.1035, 0.25, 0.2263], ["Ca", "2e", 0.3152, 0.25, 0.9328], ["Ca", "2e", 0.6256, 0.25, 0.4021], ["Pd", "2e", 0.6314, 0.25, 0.8028], ["Zn", "2e", 0.0509, 0.25, 0.5763]], "relaxed_in": "r²SCAN", "starting_structure": "a calculated one from the Alexandria database"}, "values": {"unscreened_plasma_energy_of_free_electrons_eV": 3.35, "least_unscreened_plasma_energy_over_polarisations_eV": 2.71, "polarisation_of_plasmon_and_onset": "in the direction in which the crystal conducts best", "lowest_plasmon_eV": 10.02, "interband_onset_eV": null, "reflectance_percent": {"450 nm": 50, "550 nm": 63, "633 nm": 68, "650 nm": 68}, "permittivity_at_633_nm": {"ε1": -8.8, "ε2": 8.2}, "interband_ε2": {"0.5 eV": 87, "0.75 eV": 49, "1 eV": 35, "1.25 eV": 21, "1.5 eV": 14, "2 eV": 7.8, "3 eV": 4.5, "5 eV": 3.5}, "plasmonic_quality_−ε1/ε2_at_633_nm": 1.1, "colour_CIELAB": {"L*": 84, "a*": 0, "b*": 11, "C*": 11}, "sunlight_absorbed_by_an_opaque_piece_percent": 32, "daylight_through_a_10_nm_film_percent": 49, "width_of_hyperbolic_range_eV": 0.0, "absorption_of_a_small_sphere_in_water_um2_per_um3": {"400 to 700 nm": 43, "700 to 1350 nm": 5.1}, "mean_interband_ε2_from_800_to_2500_nm": 37}, "ground_state": {"method": "r²SCAN", "program": "dft", "energy_above_hull_meV_per_atom": 36, "magnetic_order": "none"}, "notes_on_the_results": {"notes": ["The free electrons' plasma energy is 3.35 eV (4.0 along b, 3.3 at 47° from a and 2.7 at 27° from c). The plasmon is given for light polarised in the direction in which the crystal conducts best. With the transitions between bands, the lowest plasmon lies at 10.02 eV, where that polarisation's ε₁ rises through zero and ε₂, with the free electrons' part, is 0.56.", "For light polarised in the direction in which the crystal conducts best, the ε₂ of the transitions between bands is already over 1 at 0.3 eV, the lowest energy that is looked at, so no onset is given. A clear window, in which it stays under 1 just above the plasmon, is looked for only where the plasmon lies under 5 eV.", "At 633 nm, depending on the polarisation, the reflectance runs from 66 to 71%, a contrast of 5 points.", "The absorption of a small sphere of it in water has no strong, clear peak between 0.5 and 5 eV, but rises to 90 μm² per μm³ by 5 eV. The sphere's plasmon needs ε₁ near −3.5 and a small ε₂."]}, "run_times": {"this_property": ["r²SCAN single point with independent-particle optics (10 atoms, 240 k-points, 120-point k-mesh for the optics, 177 bands, k·p interpolation between the k-points): 47 s on 16 vCPUs (AMD EPYC)."]}}